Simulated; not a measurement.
{"formula": "NiCuSb2", "space_group": "P-3m1", "property": "surface energy and work function", "of": {"face": "(0 0 0 1)", "termination": "half a plane of Cu, with Sb at 1.40 Å beneath it as cut"}, "method": {"name": "r²SCAN on a slab", "program": "dft", "known_error": "In our r²SCAN tests, work functions were 0.2 eV too low on average and up to 0.7 (37 faces of 16 crystals), and five elements' mean surface energies within 21% of measurement; compounds' are untested."}, "notes": ["The slab has no spin, so any moment that Ni would take up at the face is left out.", "The surface stress is rough: in our test on one face of a metal, it went from 0.8 to 1.9 N/m with the mesh and the thickness.", "The cut leaves half of one plane on each side, and a face that ends in a whole plane can have very different values.", "The cut breaks 21.0 Cu–Sb (2.73 Å) and 7.0 Ni–Cu (2.55 Å) bonds per nm², for the two new faces together.", "The slab is bare and stoichiometric. A learned potential (PET-OMat) chose its cut and starting positions, from which r²SCAN relaxed it. A reconstruction may have been missed, and no other thickness was tried.", "The values leave out spin–orbit coupling."], "values": {"surface_energy_J_per_m2": 0.85, "work_function_eV": 4.16, "tensile_surface_stress_averaged_over_directions_N_per_m": 1.7, "outer_atoms_move_out_from_slab_middle_A": {"Cu": -0.29}}, "structure": {"cell": {"a": 4.064, "c": 5.109}, "sites": [["Ni", "1a", 0, 0, 0], ["Cu", "1b", 0, 0, 0.5], ["Sb", "2d", "1/3", "2/3", 0.2255]], "relaxed_in": "r²SCAN", "starting_structure": "a measured one from the Crystallography Open Database", "slab": {"atoms": 24, "thickness_A": 15.3, "surface_cell": {"a": 4.06, "b": 7.04, "gamma": 90.0}}}, "ground_state": {"method": "r²SCAN", "program": "dft", "energy_above_hull_meV_per_atom": 14, "magnetic_order": "none"}, "notes_on_the_results": {"notes": ["Another cut of this face gives 0.89 J/m², as the mean of its two sides."]}, "run_times": {"this_property": ["The learned potential PET-OMat, first guess at the structure, which DFT may not use (4 atoms): 11 s on 4 vCPUs (AMD EPYC).", "The learned potential PET-OMat, screening and relaxations of candidate slabs, 4 runs (at most 112 atoms): from 23 s (1 face) to 2.4 min (12 faces) on 16 vCPUs, summing to 3.8 min.", "r²SCAN relaxation in a fixed cell, 5 runs (cell with vacuum): from 8 s (12 atoms, 81 k-points, 4 steps) to 74 s (24 atoms, 54 k-points, 4 steps) on 16 vCPUs, summing to 3.2 min.", "r²SCAN single point, 6 runs: from 19 s (8 atoms, 1,456 k-points) to 2.7 min (40 atoms, 63 k-points, cell with vacuum) on 16 vCPUs, summing to 5.2 min.", "r²SCAN single point, 4 runs: from 9 s (4 atoms, 2,548 k-points) to 1.9 min (4 atoms, 4,508 k-points) on 4 vCPUs, summing to 3.0 min.", "Together these used 3.5 vCPU-hours.", "These runs were for 5 cuts of its faces together."]}}